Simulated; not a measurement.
{"formula": "La3Zn", "space_group": "Immm", "property": "Bader charges", "method": {"name": "r²SCAN, with Bader's analysis of the density", "program": "our DFT code", "known_error": "In our tests on over 100 crystals, our DFT code's and VASP's mean charges of an element differed by 0.01 e in the median, and by about 0.3 e at most, in perchlorates, where our DFT code's match a calculation with all the electrons."}, "notes": ["Sites are numbered by element in the order of the structure's list, and are given only where an element's atoms differ by 0.05 e or more.", "A Bader charge is not an oxidation state: in a salt it's usually smaller, and in an alloy it also counts how the atoms share the space.", "Our own script averages the atoms' charges, and gives any maximum of the density on a bond between two like atoms of a non-metal or metalloid to those atoms.", "Electrons between the atoms, as in an electride, count as an atom's unless the density has a maximum there."], "caution": "The crystal's structure or ground state is in some doubt; see the notes after the results.", "values": {"mean_charges_e": {"La": 0.49, "Zn": -1.46}, "charges_of_unlike_sites_e": {"La1": 0.84, "La2": 0.31}, "mean_basin_volumes_Å3": {"La": 32.3, "Zn": 31.7}}, "structure": {"cell": {"a": 3.902, "b": 5.469, "c": 12.042}, "sites": [["La", "2a", 0, 0, 0], ["La", "4j", 0.5, 0, 0.2927], ["Zn", "2c", 0.5, 0.5, 0]], "relaxed_in": "r²SCAN", "starting_structure": "a calculated one from the Alexandria database"}, "ground_state": {"method": "r²SCAN", "program": "our DFT code", "energy_above_hull_meV_per_atom": 24, "magnetic_order": "none"}, "notes_on_the_results": {"notes": ["The remaining notes are on the crystal's structure and ground state.", "Another structure of this formula, one from Alexandria in space group P4/mmm, lies 5 meV per atom below the crystal."]}, "run_times": {"this_property": ["Our DFT code, r²SCAN single point with Bader charges (4 atoms, 1,728 k-points): 33 s on 4 vCPUs (AMD EPYC)."]}}